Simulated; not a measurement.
{"formula": "TlHgGaF6", "space_group": "P312", "property": "point defect", "of": {"defect": "Hg on Tl's site"}, "method": {"name": "r²SCAN supercell at one k-point, searched from several starting structures in PBEsol, corrected for its size, and set against HSE06's band edges", "program": "VASP 6.6.1, with our DFT code for the band edges and the permittivity, and pydefect 0.10.1 for the correction"}, "notes": ["Charges from +1 to −1 were calculated, in a supercell of 54 atoms whose images lie 9.9 Å apart. There, at one mean-value k-point, away from Γ, VASP relaxed nine defect structures with PBEsol, and then, with r²SCAN, the best at each charge that the defect held. A relaxation stops, often at its first step in the second functional, once it is predicted to gain under 4 meV more in the first or 8 meV in the second, and that gain is counted. One that runs out of steps may have up to 50 meV left. The size correction (after Kumagai and Oba) uses a static permittivity of 8.3 to 15.1 by axis.", "The band edges are HSE06's, by our DFT code, 3.9 eV apart. Aligned by the mean electrostatic potential, HSE06's valence-band top lies 0.43 eV below r²SCAN's, and its conduction-band bottom 0.48 eV above r²SCAN's, whose gap is 2.99 eV with the supercell's settings. These values leave out spin–orbit coupling, which narrows the ground state's gap by 0.03 eV. Unless it is said below, a deep level stays put while those edges move, so its depth changes by that edge's shift.", "Only the nearest neighbours are listed, so longer bonds may be left out.", "The remaining notes are on the crystal's structure and ground state.", "Without spin–orbit coupling, the gap in r²SCAN of a halide of Tl or Pb is typically about 10% too narrow."], "caution": "Some of these results are doubtful; see the notes after them.", "values": {"stable_charges": null, "transition_levels": null, "formation_energy_with_fermi_level_at_valence_band_top_eV": null, "formation_energy_with_fermi_level_in_mid_gap_eV": null}, "structure": {"cell": {"a": 5.726, "c": 5.65}, "sites": [["Tl", "1a", 0, 0, 0], ["Hg", "1d", "1/3", "2/3", 0.5], ["Ga", "1f", "2/3", "1/3", 0.5], ["F", "6l", 0.4016, 0.0525, 0.6914]], "relaxed_in": "r²SCAN", "starting_structure": "a calculated one from the Alexandria database"}, "ground_state": {"method": "r²SCAN", "program": "our DFT code", "energy_above_hull_meV_per_atom": 36, "magnetic_order": "none"}, "notes_on_the_results": {"notes": ["The defect's levels aren't settled, since at a charge of +1 the whole cell rearranged. Started from the same rearrangement, the perfect supercell gains nothing that matters in PBEsol, so the rearrangement is the defect's own, and reaches too far for this cell.", "The study goes on without counting those runs of the defect, so none of the numbers below is settled. That leaves no calculated state at a charge of +1, though one there may be stable. It may lie far lower, so any formation energy below may be far too high, and any charge beyond those that were calculated is a guess. As the Fermi level rises through the gap, the defect's charge goes from 0 to −1. (0/−1) lies 2.24 eV above the valence-band top and 1.65 eV below the conduction-band bottom.", "At a charge of 0, with one unpaired electron and 68% of the atoms' spin on one Hg, it has 6 F at 2.72 Å, where Tl had 6 F at 2.78 Å. At a charge of −1, it has 6 F at 2.90 Å, where Tl had 6 F at 2.78 Å.", "Formation energy, not settled: 1.11 eV with the Fermi level in mid-gap (1.11 eV at the valence-band top and −0.54 eV at the conduction-band bottom), under the conditions of growth that favour the defect most, with chemical potentials, counted from the elements at 0 K, of −0.59 eV for Hg and −2.08 eV for Tl, in equilibrium with solid TlGaF₄ (structure by analogy), solid GaF₃ from the Materials Project and solid HgF from the Materials Project. Under the conditions that favour it least, it costs 0.28 eV more. Where the energy is below zero, the defect would form until it had moved the Fermi level. These energies put the crystal 36 meV per atom above its competing phases of other formulas, so it is taken as level with them, which narrows the chemical potentials' range or fixes them.", "At a charge of −1 the defect can capture a hole from the valence-band top, which frees 2.24 eV. Its luminescence isn't settled, since its levels aren't, so these numbers are only for information. The atoms then move, by 8.9 amu^½ Å in mass-weighted distance, and give 1.09 eV to phonons, so the emission peaks at 1.15 eV. Of that relaxation, 0.52 eV is the correction for the cell's size, mostly for the ions' polarisation beyond it. The motion and its forces are only those within the cell. By the forces that set off that motion, the phonons' mean energy is 32 meV, and so the Huang–Rhys factor is 34. That makes the band 0.44 eV wide at half its height in the cold, and 0.59 eV at 300 K. The two states' parabolas cross 0.31 eV up, which is the classical barrier to capture without light. Any error in HSE06's gap passes into these energies.", "At a charge of +1 at least one starting structure didn't settle, or rearranged the whole cell, and is left out.", "These further numbers aren't settled. A state at a charge of +1 isn't counted, since the whole cell rearranged. If it is counted, then by r²SCAN's own states, at +1, 0 and −1, (+1/0) lies 1.74 eV below the conduction-band bottom. The formation energy in mid-gap is then 0.91 eV, under the conditions of growth that favour the defect most."], "on_the_method": {"known_error": "This sort of defect wasn't checked systematically, but donors' levels deeper than 0.1 eV were 0.4 eV from measured ones on average, and anion vacancies' 0.6 eV; formation energies were 0.5 eV off for Schottky and Frenkel pairs, nearly all in halides, and a like calculation of neutral oxygen vacancies was 0.8 eV off."}}, "run_times": {"this_property": ["Our DFT code, r²SCAN single point (9 atoms, 7×7×7 k-mesh): 8 s on 4 vCPUs (AMD EPYC).", "Our DFT code, HSE06 single point with band energies (9 atoms, 4×4×4 k-mesh, bands at 1 k-point): 15 s on 16 vCPUs (AMD EPYC).", "Our DFT code, r²SCAN single point with band energies (9 atoms, 5×5×5 k-mesh, bands at 4 k-points): 5 s on 4 vCPUs (AMD EPYC).", "Our DFT code, r²SCAN DFPT Γ-point phonons, permittivity and Born charges with their ground state (9 atoms, 4×4×4 k-mesh, further k-points of its own for the field's response): 11 s on 16 vCPUs (AMD EPYC).", "pydefect, finite-size charge corrections, 10 runs: 2 to 3 s each on 4 vCPUs (AMD EPYC), summing to 22 s.", "Its runs, timed or not, include those on the perfect crystal, and any on an element, but not those behind its hull of competing phases."]}}